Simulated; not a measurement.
{"formula": "InSbO4", "space_group": "P2_1/c", "property": "Seebeck coefficient against doping and temperature", "of": {"carriers": "electrons"}, "method": {"name": "Boltzmann equation at a constant relaxation time, on r²SCAN's bands with spin–orbit coupling", "program": "The DFT code and BoltzTraP2 26.3.1", "known_error": "In our only tests with gaps over 1 eV in r²SCAN, on three oxides and TiCoSb, whose gaps reach 2.2 eV, it fell short of all 14 measured coefficients, typically by a third."}, "notes": ["BoltzTraP2 interpolated the bands from 200 k-points that symmetry leaves distinct, and misses further points near the edges by about 1 meV.", "Each mass is that of one parabolic band with as many electrons and the same conductivity or Seebeck coefficient.", "The values without an axis are for grains of all orientations side by side. In so low a symmetry the axes are the conductivity's principal ones, which are found anew at each doping and temperature.", "While one sign of carrier conducts, the coefficient depends on how the relaxation time changes with energy, and not on its length. The second set of values has scattering in proportion to the density of states, which in doped crystals missed measurements by more, nearly always falling short, and sometimes had the wrong sign.", "The highest power factor is sought among the dopings of 10¹⁷ to 10²¹ per cm³ that give the coefficient the carriers' own sign, and leave the Fermi level within 0.5 eV of the gap.", "Doping only moves the Fermi level in the static crystal's bands, which is crude at 10²¹ per cm³. Phonon drag and polarons are left out, and whether the crystal can be so doped or so heated isn't calculated.", "The remaining notes are on the crystal's structure and ground state.", "The gap of an oxide of Zn, Cd, In or tetravalent Sn in r²SCAN is often half the real one."], "caution": "Some of these results are doubtful; see the notes after them.", "values": {"net_doping_per_cm3": [1e+18, 1e+19, 1e+20, 1e+21], "seebeck_coefficient_microvolt_per_K": {"300 K": [-310, -133, -35, null], "600 K": [-400, -210, -69, null], "900 K": [-454, -261, -100, null]}, "seebeck_coefficient_with_scattering_by_density_of_states_microvolt_per_K": {"300 K": [-262, -97, -18, null], "600 K": [-350, -164, -39, null], "900 K": [-402, -210, -60, null]}, "seebeck_coefficient_by_axis_microvolt_per_K": {"best conducting": {"300 K": [-310, -134, -35, null], "600 K": [-400, -210, -69, null], "900 K": [-455, -261, -100, null]}, "second": {"300 K": [-310, -133, -35, null], "600 K": [-400, -210, -69, null], "900 K": [-454, -261, -100, null]}, "third": {"300 K": [-310, -133, -35, null], "600 K": [-400, -210, -69, null], "900 K": [-454, -261, -100, null]}}, "conductivity_over_relaxation_time_1e18_per_ohm_m_s": {"300 K": [0.12, 1.1, 10, null], "600 K": [0.11, 1.1, 9.9, null], "900 K": [0.11, 1.1, 9.7, null]}, "conductivity_over_relaxation_time_by_axis_1e18_per_ohm_m_s": {"best conducting": {"300 K": [0.13, 1.3, 11, null], "600 K": [0.13, 1.3, 11, null], "900 K": [0.12, 1.2, 11, null]}, "second": {"300 K": [0.11, 1.1, 9.4, null], "600 K": [0.1, 1.0, 9.3, null], "900 K": [0.1, 1.0, 9.1, null]}, "third": {"300 K": [0.11, 1.0, 9.1, null], "600 K": [0.1, 1.0, 9.0, null], "900 K": [0.097, 0.96, 8.8, null]}}, "undoped_seebeck_coefficient_microvolt_per_K": {"900 K": -790}, "undoped_seebeck_coefficient_with_scattering_by_density_of_states_microvolt_per_K": {"900 K": -946}, "undoped_seebeck_coefficient_by_axis_microvolt_per_K": {"best conducting": {"900 K": -779}, "second": {"900 K": -744}, "third": {"900 K": -851}}, "undoped_conductivity_over_relaxation_time_1e18_per_ohm_m_s": {"900 K": 0.00019}, "undoped_conductivity_over_relaxation_time_by_axis_1e18_per_ohm_m_s": {"best conducting": {"900 K": 0.00022}, "second": {"900 K": 0.00018}, "third": {"900 K": 0.00018}}, "undoped_carriers_of_each_sign_per_cm3": {"900 K": 1600000000000000.0}, "fermi_level_above_the_conduction_band_bottom_eV": {"300 K": [-0.03, 0.06, 0.3, null], "600 K": [-0.11, 0.03, 0.29, null], "900 K": [-0.22, -0.02, 0.28, null]}, "conductivity_mass_in_electron_masses": {"300 K": [0.24, 0.25, 0.28, null], "600 K": [0.25, 0.26, 0.29, null], "900 K": [0.26, 0.27, 0.29, null]}, "seebeck_mass_in_electron_masses": {"300 K": [0.24, 0.24, 0.25, null], "600 K": [0.24, 0.24, 0.26, null], "900 K": [0.25, 0.25, 0.26, null]}, "highest_power_factor_over_relaxation_time_1e10_W_per_m_K2_s": {"300 K": 2.0, "600 K": 5.6, "900 K": 10}, "doping_at_that_power_factor_per_cm3": {"300 K": 1e+19, "600 K": 3e+19, "900 K": 6e+19}, "seebeck_coefficient_at_that_power_factor_microvolt_per_K": {"300 K": -133, "600 K": -134, "900 K": -133}, "gap_of_these_bands_eV": 1.68}, "structure": {"cell": {"a": 5.754, "b": 4.802, "c": 5.691, "beta": 111.22}, "sites": [["In", "2a", 0, 0, 0], ["Sb", "2d", 0.5, 0, 0.5], ["O", "4e", 0.1712, 0.1714, 0.3686], ["O", "4e", 0.3631, 0.7141, 0.6737]], "relaxed_in": "r²SCAN", "starting_structure": "a calculated one from the Alexandria database"}, "ground_state": {"method": "r²SCAN", "program": "dft", "energy_above_hull_meV_per_atom": 0, "magnetic_order": "none"}, "notes_on_the_results": {"notes": ["The bands have a gap of 1.68 eV, against a gap of 1.68 eV without spin–orbit coupling.", "Within 0.3 eV of their bottom, the conduction bands have minima at Γ (one valley).", "The undoped values hang on the gap, and the coefficient above all on the assumption that electrons and holes have the same relaxation time. At 900 K they hold only for a perfect crystal, since a real one's defects can outnumber so few carriers. At 900 K the coefficient can be tens of μV/K off, since the sums count no state over 18 kT from the Fermi level. At 300 and 600 K the gap is too wide for the sums to give them.", "A null Seebeck coefficient at one doping is where the Fermi level would lie over 0.5 eV beyond the gap, which wasn't calculated."]}, "run_times": {"this_property": ["r²SCAN+SOC single point with band energies, 3 runs (12 atoms, 64 k-points): from 11 s (bands at 46 k-points) to 17 s (bands at 96 k-points) on 16 vCPUs (AMD EPYC), summing to 43 s.", "BoltzTraP2, band interpolation and Boltzmann transport (12 atoms, 9 bands, 200 irreducible k-points): 5 s on 4 vCPUs (AMD EPYC).", "BoltzTraP2, band interpolation and search for valleys (12 atoms, 9 bands, 200 irreducible k-points): 3 s on 4 vCPUs (AMD EPYC).", "Together these used 12 vCPU-minutes."]}}